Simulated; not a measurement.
{"material": "HfO2 with La on 12.5% of the cation sites, Ge on 6.25% of the cation sites and compensating vacancies on 3.12% of the O sites, stress-free", "series": ["Fluorite oxides with 4 La on cation sites, 2 Ge on cation sites and 2 anion vacancies, in a cell of 32 formula units, stress-free: the host changes", "HfO2 with 4 X on cation sites, 2 Ge on cation sites and 2 anion vacancies, in a cell of 32 formula units, stress-free: the element X changes", "HfO2 with 4 La on cation sites, 2 X on cation sites and 2 anion vacancies, in a cell of 32 formula units, stress-free: the element X changes", "HfO2 with 2n La on cation sites, n Ge on cation sites and n anion vacancies, in a cell of 32 formula units, stress-free: the number n changes"], "method": "Plane-wave PAW DFT in our DFT code, with static nuclei, in a neutral periodic cell of 32 formula units, Hf26La4Ge2O62. Structures were searched with the learned potential PET-MAD, which also proposed the steps, and relaxed on r²SCAN+rVV10's forces at the k-point (¼, ¼, ¼). Values in r²SCAN, PBEsol and LDA are each relaxed again in that functional, on its own lattice, and HSE06's are single points on the r²SCAN+rVV10 structures. Energies, gaps and charges are taken on four k-points that include Γ, after a search for lower electronic states, which also tries spin in the main method, and in the others if the gap is narrow. A gap is between the last filled and the first empty level there, a defect's included. The smooth cutoff is centred at 570 eV, or 510 eV in HSE06. The cell's edges are free and its angles held. The polar phase's long axis is a, its polar and spacer layers alternate along b, and its polar axis is c. Space groups are those of the pure oxides. The starting state was tested for a plateau by relaxing its atoms further, towards 0.001 eV/Å, and then its cell if they moved, and any fall of over 0.5 meV per formula unit was kept. The reversed states and any minimum on a route weren't tested so. The cations are in one fixed quasi-random arrangement. Coordinations are Hoppe's effective ones, with their weighted bond lengths. The dopants' and vacancies' sites aren't searched again in the reversed state, so it can differ in energy. Uniform reversal is a climbing elastic band on which the rows of anions along c are held in step, as is the ions' net shift along a and b. The atoms are otherwise free. A barrier is its top over the starting state. That top wasn't tested for a second unstable direction, so a lower way may lie beside it. The polarisation is half the charge that a reversal moves along c, by Berry phases. Those phases, and the images' and the reversed state's energies, are at (¼, ¼, ¼). The steepest slope is the field along c at which the band's own path would run downhill throughout. Nothing is relaxed in a field, so it only estimates the intrinsic coercive field. Real films switch by nuclei and moving walls, at lower fields.", "known_errors": ["The checks against measurements give mean differences, for r²SCAN+rVV10 unless another method is named. Our marks were set beforehand. A value's is in brackets, and changes between compositions or stresses have to be within 50% of their size, with 80% going the right way.", "The polarisation by the tetragonal route, against spontaneous ones inferred from Y-doped HfO2 films: 12% off on 3 values (mark 20%). This met our marks.", "That polarisation, against √3 times the remanent one of (111) HfO2 films with Ce, Y or Zr: 2.1 times as large on 5 values (mark 20%); the changes are 46% off; 2 of 2 go the right way. This missed our marks. A remanent value counts only the part of a film that is polar and switches.", "The steepest slope of a uniform reversal's energy against its polarisation, on the route where it's least, against the coercive fields along c of (111) HfO2 films with Ce, Y or Zr: 7.7 times as large on 5 values (mark 50%). This missed our marks. Films switch by nuclei and moving walls.", "Barriers have no measured values. Other dopants weren't checked, nor the effects of vacancies or strain.", "VASP's r²SCAN+rVV10 differs by 4% on 22 barriers (of 74 meV per formula unit on average).", "In undoped crystals, on 24 barriers (of 106 meV per formula unit on average), the differences from the RPA are 5% for r²SCAN+rVV10, 7% for r²SCAN, 5% for PBEsol, 9% for LDA and 12% for HSE06.", "The free path is searched twice, the second time harder, and the lower sound one is kept. ", "Our DFT code warns that the Berry phases' mesh is coarse, but 2×2×4 k-points changed 15 polarisations by 0.3% at most.", "Another quasi-random arrangement of the dopants changed 48 uniform barriers by 11% on average, and 37 meV per formula unit at most."], "doubts": ["Some of these results are doubtful; see the notes after them."], "starting_state": {"r²SCAN+rVV10": {"a_b_c_A": [5.31, 5.114, 5.097], "volume_per_cation_site_A3": 34.6, "by_element": {"La": {"coordination": 6.6, "bond_A": 2.41, "bader_charge_e": 2.15}, "Hf": {"coordination": 6.2, "bond_A": 2.112, "bader_charge_e": 2.72}, "Ge": {"coordination": 4.7, "bond_A": 1.853, "bader_charge_e": 2.5}, "O": {"coordination": 2.9, "bond_A": 2.098, "bader_charge_e": -1.36}}, "mean_anion_shifts_from_fluorite_A": {"tetragonal_along_a": 0.36, "polar_along_c": 0.164, "antipolar_along_c": 0.226}}, "gap_eV": {"r²SCAN+rVV10": 4.27, "HSE06": 5.41}}, "uniform_reversal": {"by the tetragonal structure": {"motion": "The threefold oxygens go back through their fluorite sites, and the same layers end polar.", "no_band_to_a_reversed_state": "In r²SCAN+rVV10 the reversed state relaxed to a structure nearer to the tetragonal phase. It ended 0.43 Å rms from the pure tetragonal phase, with 8 atoms over 0.7 Å from its sites, and 33% of the way to the antipolar phase.", "r²SCAN+rVV10": {"tetragonal_minimum": "a distorted one, in which only 41% of the Hf and Zr that could have eight bonds keep them", "anions'_mean_travel_against_the_cations_A": 0.202, "effective_charge_of_an_anion_over_that_travel_e": -1.95, "images": {"charge_switched_uC_per_cm2": [0.0, 2.2, 5.9, 10.5, 19.7, 28.8, 35.5], "energy_meV_per_formula_unit": [0.0, 7.2, 20.0, 25.7, 13.4, -8.7, -17.9], "largest_force_left_eV_per_A": 0.07}}, "top": {"r²SCAN+rVV10": {"a_b_c_A": [5.246, 5.137, 5.085], "volume_per_cation_site_A3": 34.26, "by_element": {"La": {"coordination": 6.9, "bond_A": 2.418, "bader_charge_e": 2.15}, "Hf": {"coordination": 6.2, "bond_A": 2.118, "bader_charge_e": 2.72}, "Ge": {"coordination": 4.3, "bond_A": 1.833, "bader_charge_e": 2.5}, "O": {"coordination": 2.9, "bond_A": 2.103, "bader_charge_e": -1.36}}, "mean_anion_shifts_from_fluorite_A": {"tetragonal_along_a": 0.292, "polar_along_c": 0.094, "antipolar_along_c": 0.113}}, "gap_eV": {"r²SCAN+rVV10": 3.97, "HSE06": 5.12}}}, "with the layers changing roles": {"motion": "The spacer layers turn polar as the polar ones turn into spacers. Halfway is the Pbcn structure, or the tetragonal one where the antipolar shift vanishes.", "no_band_to_a_reversed_state": "In r²SCAN+rVV10 the reversed state distorted past our own limits for counting it as that phase, or changed its variant. It ended 0.39 Å rms from the pure polar phase, with 6 atoms over 0.7 Å from its sites, and 47% of the way to the tetragonal phase."}, "across the cation planes": {"motion": "The threefold oxygens go on through a plane of cations, by the Pbcm structure. That moves charge the opposite way to the other two routes.", "no_band_to_a_reversed_state": "In r²SCAN+rVV10 the reversed state distorted past our own limits for counting it as that phase, or changed its variant. It ended 0.40 Å rms from the pure polar phase, with 8 atoms over 0.7 Å from its sites, and 39% of the way to the tetragonal phase."}}, "notes_on_the_results": {"doubts": ["The cell that is listed as the polar phase is strongly distorted, and lies 35% of the way to the tetragonal phase. The other energies count from it.", "In LDA, the polar phase distorted past our own limits for counting it as that phase, or changed its variant. It ended 0.31 Å rms from the pure polar phase, with 5 atoms over 0.7 Å from its sites, and 36% of the way to the tetragonal phase."]}, "run_times": ["tighter r²SCAN+rVV10 relaxations of the phases in our DFT code, 11 runs (94 atoms): 78 to 270 s each on 8 vCPUs (AMD EPYC, Intel Xeon).", "one route's r²SCAN+rVV10 relaxations and elastic bands in our DFT code, with starts and steps from PET-MAD, 3 runs (94 atoms): 299 to 1,795 s each on 8 vCPUs (AMD EPYC, Intel Xeon).", "r²SCAN+rVV10 single points in our DFT code, with a search for lower electronic states and Bader charges (94 atoms): 1,494 s on 8 vCPUs (AMD EPYC).", "the phases, bands and saddle relaxed again in r²SCAN, in our DFT code, with steps from PET-MAD (94 atoms): 246 s on 8 vCPUs (AMD EPYC).", "tighter r²SCAN relaxations of the phases in our DFT code (94 atoms): 267 s on 8 vCPUs (AMD EPYC).", "r²SCAN single points in our DFT code, with a search for lower electronic states (94 atoms): 365 s on 8 vCPUs (AMD EPYC).", "the phases, bands and saddle relaxed again in PBEsol, in our DFT code, with steps from PET-MAD (94 atoms): 401 s on 8 vCPUs (Intel Xeon).", "tighter PBEsol relaxations of the phases in our DFT code (94 atoms): 437 s on 8 vCPUs (Intel Xeon).", "PBEsol single points in our DFT code, with a search for lower electronic states (94 atoms): 179 s on 8 vCPUs (Intel Xeon).", "the phases, bands and saddle relaxed again in LDA, in our DFT code, with steps from PET-MAD (94 atoms): 1,412 s on 8 vCPUs (Intel Xeon).", "tighter LDA relaxations of the phases in our DFT code (94 atoms): 114 s on 8 vCPUs (AMD EPYC).", "LDA single points in our DFT code, with a search for lower electronic states (94 atoms): 174 s on 8 vCPUs (Intel Xeon).", "HSE06 single points in our DFT code, with a search for lower electronic states (94 atoms): 2,722 s on 16 vCPUs (Intel Xeon 6975P-C).", "r²SCAN+rVV10 single points in our DFT code, with a search for lower electronic states and Berry phases (94 atoms): 377 s on 8 vCPUs (AMD EPYC).", "r²SCAN+rVV10 single points in our DFT code, with a search for lower electronic states (94 atoms): 277 s on 8 vCPUs (Intel Xeon)."]}